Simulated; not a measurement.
{"formula": "CaZrRh2", "space_group": "P4/mmm", "property": "optical response and colour of a metal", "method": {"name": "r²SCAN", "program": "dft", "known_error": "In our tests on 21 metals, its reflectance near 633 nm missed the measured one by 4 percentage points in the median, but by 19 to 28 in copper, TiN and AuAl₂, and in an earlier test by 38 in VN."}, "notes": ["The spectrum is that of independent particles, without local fields or spin–orbit coupling. The free electrons' damping isn't calculated, but taken as 0.1 eV. The transitions between bands are smeared by 0.1 eV, and their lifetimes, which would smooth peaks and dips, are left out.", "A reflectance is a flat surface's at normal incidence, and the colour is that of its mirror reflection in daylight. They and ε are means over polarisations. The film is free-standing and has that mean ε, and the sunlight is AM1.5G. The sphere is far smaller than the wavelength, and a value for a range is a mean over photon energy. The dip is the lowest clear local minimum from 390 to 750 nm, and its place is only rough.", "The lowest plasmon is taken as the first energy at which ε₁ rises through zero with an ε₂ under 2, or under 5 if that zero is sharp. The strongest peak of energy loss can lie far higher. Over 8 eV ε₁ often grazes zero, so the plasmon can be many eV wide, and another zero could have counted. Its energy hasn't been tested against measurement."], "values": {"unscreened_plasma_energy_of_free_electrons_eV": 4.22, "least_unscreened_plasma_energy_over_polarisations_eV": 3.89, "polarisation_of_plasmon_and_onset": "along c", "lowest_plasmon_eV": 10.87, "interband_onset_eV": null, "reflectance_percent": {"450 nm": 37, "550 nm": 46, "633 nm": 51, "650 nm": 53}, "permittivity_at_633_nm": {"ε1": -3.0, "ε2": 12}, "dip_in_reflectance": {"wavelength_nm": 420, "reflectance_percent": 36}, "interband_ε2": {"0.5 eV": 79, "0.75 eV": 54, "1 eV": 35, "1.25 eV": 21, "1.5 eV": 17, "2 eV": 12, "3 eV": 9.6, "5 eV": 11}, "plasmonic_quality_−ε1/ε2_at_633_nm": 0.24, "colour_CIELAB": {"L*": 73, "a*": 1, "b*": 10, "C*": 10}, "sunlight_absorbed_by_an_opaque_piece_percent": 42, "daylight_through_a_10_nm_film_percent": 37, "width_of_hyperbolic_range_eV": 0.0, "absorption_of_a_small_sphere_in_water_um2_per_um3": {"400 to 700 nm": 20, "700 to 1350 nm": 6.5}, "mean_interband_ε2_from_800_to_2500_nm": 39}, "structure": {"cell": {"a": 3.283, "c": 6.999}, "sites": [["Ca", "1a", 0, 0, 0], ["Zr", "1b", 0, 0, 0.5], ["Rh", "2h", 0.5, 0.5, 0.2852]], "relaxed_in": "r²SCAN", "starting_structure": "a calculated one from the Alexandria database"}, "ground_state": {"method": "r²SCAN", "program": "dft", "energy_above_hull_meV_per_atom": 0, "magnetic_order": "none"}, "notes_on_the_results": {"notes": ["The free electrons' plasma energy is 4.22 eV (3.9 across c and 4.8 along c). The plasmon is given for light polarised along c, where the crystal conducts best. That polarisation's ε₁ first rises through zero at 2.06 eV, but with an ε₂ of 11 that is too damped to count as a plasmon. The lowest zero that is sharp, or has little loss, is the plasmon at 10.87 eV.", "Up to 8 eV, the mean ε₂ of the transitions between bands has a local peak of 13 at 4.5 eV. For light polarised along c, the ε₂ of the transitions between bands is already over 1 at 0.3 eV, the lowest energy that is looked at, so no onset is given. A clear window, in which it stays under 1 just above the plasmon, is looked for only where the plasmon lies under 5 eV.", "At 633 nm, depending on the polarisation, it reflects 54% across c and 47% along c, a contrast of 7 points.", "The absorption of a small sphere of it in water has no strong, clear peak between 0.5 and 5 eV, but rises to 48 μm² per μm³ by 5 eV. The sphere's plasmon needs ε₁ near −3.5 and a small ε₂.", "From 4.37 eV to 4.85 eV, ε₁ is negative for one polarisation and positive for another, and that is the widest of several such stretches. But to count as hyperbolic it has to be larger in size than ε₂ in both, and no such range is 0.05 eV wide. Within that stretch it comes nearest at 4.64 eV, where ε is −1.9 + 12i across c and 2.3 + 15i along c."]}, "run_times": {"this_property": ["r²SCAN single point with independent-particle optics (4 atoms, 784 k-points, 196-point k-mesh for the optics, 72 bands, k·p interpolation between the k-points): 27 s on 4 vCPUs (AMD EPYC)."]}}